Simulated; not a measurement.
{"formula": "KZn13", "space_group": "Fm-3c", "property": "electric field gradients and quadrupole couplings", "method": {"name": "r²SCAN", "program": "dft", "known_error": "In our tests on 74 crystals, 83 quadrupole couplings of various elements lay typically 10% from the measured ones, and within 25% four times in five, though small ones can be far off."}, "notes": ["The gradients are for atoms at rest. Vzz is the tensor's principal value of largest size. A coupling is the size of eQVzz/h, for the isotope's tabulated quadrupole moment Q (Stone, IAEA, INDC(NDS)-0833, 2021). A site's number counts its element's sites in the structure's order."], "caution": "Some of these results are doubtful; see the notes after them.", "values": {"sites": {"K": {"Vzz_1e21_V_per_m2": 0.0}, "Zn1": {"Vzz_1e21_V_per_m2": 0.0}, "Zn2": {"Vzz_1e21_V_per_m2": -2.83, "asymmetry": 0.14, "Vzz_axis": "at 35° to its shortest bond (to Zn)", "isotope": "67Zn", "quadrupole_coupling_size_MHz": 8.35, "highest_NQR_line_MHz": 2.5}}}, "structure": {"cell": {"a": 12.147}, "sites": [["K", "8a", 0.25, 0.25, 0.25], ["Zn", "8b", 0, 0, 0], ["Zn", "96i", 0, 0.1187, 0.18]], "relaxed_in": "r²SCAN", "starting_structure": "a measured one from the Crystallography Open Database"}, "ground_state": {"method": "r²SCAN", "program": "dft", "energy_above_hull_meV_per_atom": 0, "magnetic_order": "none"}, "notes_on_the_results": {"notes": ["At Zn2, a coarser mesh of k-points changes the gradient by 6%.", "The remaining notes are on the crystal's structure and ground state.", "Its volume ends 6% smaller than in the measured structure from which it began, which is beyond the usual error."]}, "run_times": {"this_property": ["r²SCAN single point with electric field gradients (28 atoms, 6×6×6 k-mesh): 11 s on 16 vCPUs (AMD EPYC).", "r²SCAN single point with electric field gradients (28 atoms, 5×5×5 k-mesh): 27 s on 4 vCPUs (AMD EPYC).", "Together these used 4.7 vCPU-minutes."]}}